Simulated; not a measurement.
{"formula": "Ca3Pd4Zn4", "space_group": "Immm", "property": "relaxed structure and formation energy", "method": {"name": "r²SCAN", "program": "dft", "known_error": "On alloys and other crystals with few anions or none in our tests, it missed measured formation enthalpies by 0.05 eV per atom and volumes by 1.5% on average. Its competing phases and elements may have used any of our builds. Put on one zero, their energies agreed within 0.13 meV per atom in nine of ten, but about one magnetic run in fifty ended in another state."}, "notes": ["A learned potential took the relaxation's first steps, and DFT finished it. No distortion of lower symmetry was looked for, except any that an order of spins or orbitals brings, so the crystal may be unstable against one.", "The hull is built from a list of measured and predicted phases of these elements, in the same method. Most of those were relaxed by a learned potential and then loosely by DFT, which in a few left the potential's cell as it was.", "In our tests the cohesive energies of 22 transition metals missed by 0.4 eV per atom on average, and a compound carries its elements' errors in proportion.", "The states at the Fermi level are averaged over about 0.1 eV.", "A label such as Ca1 counts that element's sites, in the structure's order.", "The formation energy is relative to fcc Ca, fcc Pd (ferromagnetic in r²SCAN, unlike the real metal; the moments lower that metal by about 10 meV per Pd atom) and hcp Zn.", "Our list of phases has no other structure of this formula, so none was compared."], "values": {"formation_energy_eV_per_atom": -0.57, "energy_above_hull_meV_per_atom": 74, "cohesive_energy_eV_per_atom": 3.16, "band_gap_eV": 0.0, "states_at_fermi_level_per_eV_per_atom": 0.38, "unenhanced_sommerfeld_coefficient_mJ_per_K2_per_mol_of_atoms": 0.89, "density_g_per_cm3": 6.08, "volume_Å3_per_atom": 20.06, "magnetic_order": "none", "dimensions_of_bonding": 3, "is_polar": false, "nearest_neighbours_Å": {"Pd–Zn": 2.46, "Ca–Pd": 3.13}, "neighbours": {"Ca1": "8 Pd at 3.18 Å and 4 Zn at 3.26 Å", "Ca2": "6 Pd (4 at 3.13 and 2 at 3.22 Å) and 8 Zn (4 at 3.16, 2 at 3.33 and 2 at 3.50 Å)", "Pd1": "2 Zn at 2.46 Å, 1 Pd at 2.67 Å and 6 Ca (4 at 3.18 and 2 at 3.22 Å)", "Pd2": "5 Zn (1 at 2.49, 2 at 2.53 and 2 at 2.58 Å) and 4 Ca at 3.13 Å", "Zn1": "4 Pd (2 at 2.53 and 2 at 2.58 Å), 4 Zn at 2.89 Å and 4 Ca (2 at 3.33 and 2 at 3.50 Å)", "Zn2": "3 Pd (2 at 2.46 and 1 at 2.49 Å) and 6 Ca (4 at 3.16 and 2 at 3.26 Å)"}, "shortest_distances_of_other_pairs_Å": {"Ca–Ca": 3.95}, "lowest_mixture_of_other_formulas": [{"formula": "CaPd2Zn3", "space_group": "P6/mmm", "share_of_atoms": 0.545, "formation_energy_eV_per_atom": -0.596, "structure_is_by_analogy": true}, {"formula": "Ca2Pd2Zn", "space_group": "Immm", "share_of_atoms": 0.455, "formation_energy_eV_per_atom": -0.701, "structure_is_by_analogy": true}], "energy_above_that_mixture_meV_per_atom": 74}, "structure": {"cell": {"a": 3.95, "b": 4.222, "c": 26.457}, "sites": [["Ca", "2a", 0, 0, 0], ["Ca", "4j", 0.5, 0, 0.3534], ["Pd", "4i", 0, 0, 0.4496], ["Pd", "4j", 0.5, 0, 0.1921], ["Zn", "4i", 0, 0, 0.2519], ["Zn", "4j", 0.5, 0, 0.098]], "relaxed_in": "r²SCAN", "before_relaxation": {"source": "a calculated one from the Alexandria database", "space_group": "Immm", "cell": {"a": 3.913, "b": 4.256, "c": 27.158}, "sites": [["Ca", "2a", 0, 0, 0], ["Ca", "4j", 0.5, 0, 0.3534], ["Pd", "4i", 0, 0, 0.45], ["Pd", "4j", 0.5, 0, 0.1907], ["Zn", "4i", 0, 0, 0.2524], ["Zn", "4j", 0.5, 0, 0.0977]]}}, "notes_on_the_results": {"notes": ["No lower state came from starting with parallel spins."]}, "run_times": {"relaxation_and_ground_state": ["The learned potential PET-MAD, first guess at the structure, which DFT may not use (11 atoms): 12 s on 4 vCPUs (Intel Xeon).", "r²SCAN single point, 5 runs (11 atoms): from 9 s (144 k-points, light settings) to 23 s (392 k-points) on 4 vCPUs, summing to 88 s.", "r²SCAN relaxation, 2 runs (11 atoms, 5 steps): 12 s (200 k-points) and 12 s (392 k-points) on 16 vCPUs (AMD EPYC).", "r²SCAN single point with band energies (11 atoms, 200 k-points, bands at 174 k-points): 17 s on 16 vCPUs (AMD EPYC).", "Together these used 18 vCPU-minutes."]}}